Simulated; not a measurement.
{"formula": "TeO2", "space_group": "P4_12_12", "property": "point defect", "of": {"defect": "S on O's site"}, "method": {"name": "HSE06 supercell at one k-point, with the atoms relaxed from where r²SCAN left them after a search in PBEsol, and corrected for its size, with r²SCAN's changes of energy in a larger supercell of 96 atoms", "program": "VASP 6.6.1, with our DFT code for the band gap and the permittivities, and pydefect 0.10.1 for the correction", "known_error": "This sort of defect wasn't checked systematically, but donors' levels deeper than 0.1 eV were 0.3 eV from measured ones on average, and anion vacancies' 0.5 eV; those tests had no larger supercell and no relaxation in the hybrid."}, "notes": ["VASP then relaxed the perfect cell and seven of the defect's structures in HSE06, on the same lattice. The perfect cell's atoms moved by up to 0.03 Å, which gained 0.10 eV, and the defect's structures were given the same moves beforehand. The valence-band top is the perfect cell's highest level, moved by r²SCAN's step from its k-point to the true top, and the gap of 4.2 eV is HSE06's by our DFT code. These values leave out spin–orbit coupling, which narrows the ground state's gap by 0.09 eV.", "The remaining notes are on the crystal's structure and ground state.", "The gap in r²SCAN is typically 20 to 30% too narrow, by our tests."], "caution": "Some of these results are doubtful; see the notes after them.", "values": {"stable_charges": null, "transition_levels": null}, "structure": {"cell": {"a": 4.845, "c": 7.704}, "sites": [["Te", "4a", 0.0299, 0.0299, 0], ["O", "8b", 0.1389, 0.262, 0.184]], "relaxed_in": "r²SCAN", "starting_structure": "a calculated one from the Materials Project"}, "ground_state": {"method": "r²SCAN", "program": "our DFT code", "energy_above_hull_meV_per_atom": 0, "magnetic_order": "none"}, "notes_on_the_results": {"notes": ["Charges from +4 to −2 were calculated, in a supercell of 48 atoms whose images lie 9.7 Å apart. There, at one mean-value k-point, away from Γ, VASP relaxed 76 defect structures with PBEsol, and then, with r²SCAN, the best at each charge that the defect held. A relaxation stops, often at its first step in the second functional, once it is predicted to gain under 4 meV more in the first or 8 meV in the second, and that gain is counted. One that runs out of steps may have up to 50 meV left. The size correction (after Kumagai and Oba) uses a static permittivity of 20 to 24 by axis. Each of two sites of O had its own search through the charges. The numbers here are for the site O, on which the defect costs least in r²SCAN, to within 0.1 eV, in mid-gap.", "With r²SCAN, VASP also relaxed the states that are stable or nearly so in a larger supercell, of 96 atoms whose images lie 12.4 Å apart, and corrected them likewise. That changed their energies by +0.25 eV at +4, +0.22 eV at +2, +0.02 eV at +1, +0.03 eV at 0 and −1.45 eV at −2. HSE06 wasn't run in that cell, and its energies at those charges are given the same changes.", "Its levels in HSE06 aren't settled, since not every run finished soundly.", "Counting from the valence-band top, the study from r²SCAN's energies, in the same gap, has (+4/0) unsettled at 1.37 eV; (0/−2) unsettled at 3.49 eV.", "These further numbers aren't settled. A state at a charge of −2 isn't counted, since in the hybrid even the atoms far from the defect moved a long way. If it is counted, then by HSE06's own states, at +4, +3, +2, +1, 0 and −2, the metastable (+1/0) lies 0.70 eV above the valence-band top, (+4/0) lies 1.45 eV above the valence-band top and (0/−2) lies 1.25 eV below the conduction-band bottom.", "An electron that might trap itself beside it wasn't sought. At a charge of −2 the larger supercell changed the energy by far more than is usual, so the two cells may have relaxed to different structures, and the energies and levels there are less sure.", "Another form of this crystal is 1 meV per atom lower, so this one may be unstable to a distortion that this supercell can't hold.", "The remaining notes are on the crystal's structure and ground state.", "The crystal's relaxation began in space group P2_12_12_1 with 12 atoms in the primitive cell, and ended within 0.03 Å of the higher symmetry of space group P4_12_12."]}, "run_times": {"this_property": ["Our DFT code, r²SCAN single point, 2 runs (12 atoms): 14 s (75 k-points) and 18 s (216 k-points) on 4 vCPUs (AMD EPYC).", "Our DFT code, HSE06 single point with band energies (12 atoms, 32 k-points, bands at 3 k-points): 34 s on 16 vCPUs (AMD EPYC).", "Our DFT code, r²SCAN single point with band energies (12 atoms, 96 k-points, bands at 4 k-points): 7 s on 4 vCPUs (AMD EPYC).", "Our DFT code, r²SCAN DFPT Γ-point phonons, permittivity and Born charges with their ground state (12 atoms, 75 k-points, further k-points of its own for the field's response): 28 s on 16 vCPUs (AMD EPYC).", "pydefect, finite-size charge corrections, 100 runs: 2 to 4 s each on 4 vCPUs (AMD EPYC), summing to 4.3 min.", "Its runs, timed or not, include those on the perfect crystal, and the semilocal search for the defect's structures."]}}